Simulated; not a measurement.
{"formula": "BaFe12O19", "space_group": "P6_3/mmc", "property": "a calculation that gave no result", "of": "relaxed structure and ground state", "method": {"name": "PBEsol", "program": "VASP 6.6.1", "in_general": "The crystal is relaxed with density functional theory in VASP, a plane-wave PAW code, using PBEsol, a GGA functional, with spin. DFT starts from a learned potential's guess (PET-MAD or PET-OMat) where that lies near the starting structure, and from the starting structure too where the guess goes far. A few collinear magnetic orders are tried wherever a moment survives, and the relaxation keeps the starting symmetry unless such an order lowers it. All this is at 0 K, for perfectly ordered crystals, without zero-point energy, spin–orbit coupling, a Hubbard U or long-range dispersion forces. VASP gives the energies, forces and stresses, and our own optimiser moves the atoms and the cell, with the stress corrected for the finite cutoff."}, "notes": ["Its times may leave out other runs that it had begun."], "structure": {"relaxed_in": null, "starting_structure": "a measured one from the Crystallography Open Database", "before_relaxation": {"space_group": "P6_3/mmc", "cell": {"a": 5.865, "c": 23.099}, "sites": [["Ba", "2c", "1/3", "2/3", 0.25], ["Fe", "2a", 0, 0, 0], ["Fe", "2b", 0, 0, 0.25], ["Fe", "4f", "1/3", "2/3", 0.528], ["Fe", "4f", "1/3", "2/3", 0.6897], ["Fe", "12k", 0.1666, 0.3332, 0.1083], ["O", "4e", 0, 0, 0.1519], ["O", "4f", "1/3", "2/3", 0.0555], ["O", "6h", 0.812, 0.624, 0.25], ["O", "12k", 0.159, 0.318, 0.5523], ["O", "12k", 0.5, 0, 0.1493]]}}, "notes_on_the_results": {"notes": ["It was stopped before it finished."]}, "run_times": {"this_calculation": ["The learned potential PET-OMat, first guess at the structure, which DFT may not use (64 atoms): 13 s on 4 vCPUs (Intel Xeon).", "VASP, PBEsol single point (64 atoms, 9 k-points, spin-polarised, light settings): 2.4 h on 32 vCPUs (AMD EPYC).", "The learned potential PET-OMat, finite-difference Hessian to precondition DFT's relaxation (64 atoms): 17 s on 4 vCPUs (Intel Xeon).", "VASP, PBEsol relaxation, unfinished (64 atoms, 50 k-points, spin-polarised): 10 h on 32 vCPUs (AMD EPYC).", "Together these used 398 vCPU-hours."]}}